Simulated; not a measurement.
{"formula": "Sr2MgSnO5", "space_group": "Cmc2_1", "property": "infrared spectrum", "method": {"name": "r²SCAN, from the harmonic vibrations at Γ and the Born charges", "program": "dft", "known_error": "In our tests of r²SCAN on 200 measured infrared and Raman lines of 41 crystals, half of the frequencies were within 1.6% and nine in ten within 7%, soft ones worst, but no intensity was compared with a measurement."}, "notes": ["By symmetry, the optical modes are 9A2, seen in Raman spectra alone; and 17A1 + 8B1 + 17B2, seen in both Raman and infrared spectra.", "Only a few kinds of bond are examined in naming a mode's motion, so it may also stretch others.", "The lines are at their harmonic, transverse frequencies. Stability away from Γ wasn't calculated. Intensities are areas, averaged over directions and for a mole of the formula as it's written. A relative one has the largest as 100, and is null where symmetry forbids the line. Brackets give the direction of the field that is absorbed. Only the main shares of the kinetic energy are given.", "The values leave out spin–orbit coupling.", "The remaining notes are on the crystal's structure and ground state.", "The gap in r²SCAN is typically 20 to 30% too narrow, by our tests."], "structure": {"cell": {"a": 3.326, "b": 13.493, "c": 11.055}, "sites": [["Sr", "4a", 0, 0.0913, 0], ["Sr", "4a", 0, 0.1382, 0.3762], ["Mg", "4a", 0, 0.4681, 0.2242], ["Sn", "4a", 0, 0.2161, 0.6567], ["O", "4a", 0, 0.064, 0.6375], ["O", "4a", 0, 0.2747, 0.0297], ["O", "4a", 0, 0.3069, 0.2744], ["O", "4a", 0, 0.3667, 0.6795], ["O", "4a", 0, 0.4945, 0.8922]], "relaxed_in": "r²SCAN", "starting_structure": "a calculated one from the Alexandria database"}, "values": {"infrared_active_lines": 42, "strongest_line_cm-1": 377, "its_intensity_km_per_mol": 802, "total_intensity_km_per_mol": 5515, "highest_polar_longitudinal_frequency_cm-1": 639, "lines": [{"frequency_cm-1": 59, "symmetry": "A2", "relative_intensity": null, "raman_active": true, "kinetic_energy": "Sn 45%, Sr 33%, O 19%"}, {"frequency_cm-1": 61, "symmetry": "A1 (∥ c)", "relative_intensity": 0, "raman_active": true, "kinetic_energy": "Sr 64%, Mg 19%"}, {"frequency_cm-1": 79, "symmetry": "A2", "relative_intensity": null, "raman_active": true, "kinetic_energy": "Sr 73%, Sn 17%"}, {"frequency_cm-1": 91, "symmetry": "A1 (∥ c)", "relative_intensity": 3, "raman_active": true, "kinetic_energy": "Sn 49%, O 24%, Sr 22%"}, {"frequency_cm-1": 94, "symmetry": "B1 (∥ a)", "relative_intensity": 1, "raman_active": true, "kinetic_energy": "Sr 45%, Sn 43%"}, {"frequency_cm-1": 110, "symmetry": "B2 (∥ b)", "relative_intensity": 1, "raman_active": true, "kinetic_energy": "Sr 82%"}, {"frequency_cm-1": 114, "symmetry": "B1 (∥ a)", "relative_intensity": 0, "raman_active": true, "kinetic_energy": "Sr 99%"}, {"frequency_cm-1": 117, "symmetry": "A1 (∥ c)", "relative_intensity": 0, "raman_active": true, "kinetic_energy": "Sr 86%"}, {"frequency_cm-1": 118, "symmetry": "A2", "relative_intensity": null, "raman_active": true, "kinetic_energy": "Sr 85%"}, {"frequency_cm-1": 120, "symmetry": "B2 (∥ b)", "relative_intensity": 0, "raman_active": true, "kinetic_energy": "Sn 64%, Sr 24%"}, {"frequency_cm-1": 154, "symmetry": "B2 (∥ b)", "relative_intensity": 14, "raman_active": true, "kinetic_energy": "Sr 76%, Mg 16%"}, {"frequency_cm-1": 174, "symmetry": "A1 (∥ c)", "relative_intensity": 31, "raman_active": true, "kinetic_energy": "Sr 51%, Sn 28%, O 18%"}, {"frequency_cm-1": 177, "symmetry": "B2 (∥ b)", "relative_intensity": 20, "raman_active": true, "kinetic_energy": "Sr 49%, Sn 25%, O 18%"}, {"frequency_cm-1": 184, "symmetry": "B2 (∥ b)", "relative_intensity": 7, "raman_active": true, "kinetic_energy": "Mg 46%, Sr 28%"}, {"frequency_cm-1": 201, "symmetry": "A1 (∥ c)", "relative_intensity": 0, "raman_active": true, "kinetic_energy": "Sr 44%, Mg 43%"}, {"frequency_cm-1": 205, "symmetry": "B2 (∥ b)", "relative_intensity": 14, "raman_active": true, "kinetic_energy": "Sr 62%, Mg 27%"}, {"frequency_cm-1": 220, "symmetry": "B1 (∥ a)", "relative_intensity": 59, "raman_active": true, "kinetic_energy": "O 43%, Mg 32%, Sn 21%"}, {"frequency_cm-1": 221, "symmetry": "A2", "relative_intensity": null, "raman_active": true, "kinetic_energy": "O 43%, Mg 37%, Sn 20%"}, {"frequency_cm-1": 225, "symmetry": "A1 (∥ c)", "relative_intensity": 0, "raman_active": true, "kinetic_energy": "O 51%, Sr 22%, Mg 22%"}, {"frequency_cm-1": 249, "symmetry": "A1 (∥ c)", "relative_intensity": 2, "raman_active": true, "kinetic_energy": "Sr 51%, O 35%"}, {"frequency_cm-1": 255, "symmetry": "B2 (∥ b)", "relative_intensity": 6, "raman_active": true, "kinetic_energy": "O 78%"}, {"frequency_cm-1": 260, "symmetry": "B1 (∥ a)", "relative_intensity": 32, "raman_active": true, "kinetic_energy": "O 79%, Mg 20%"}, {"frequency_cm-1": 262, "symmetry": "A2", "relative_intensity": null, "raman_active": true, "kinetic_energy": "O 81%, Mg 18%"}, {"frequency_cm-1": 263, "symmetry": "A1 (∥ c)", "relative_intensity": 23, "raman_active": true, "kinetic_energy": "O 79%"}, {"frequency_cm-1": 290, "symmetry": "A2", "relative_intensity": null, "raman_active": true, "kinetic_energy": "O 99%", "motion": "stretches Sn–O"}, {"frequency_cm-1": 301, "symmetry": "B2 (∥ b)", "relative_intensity": 5, "raman_active": true, "kinetic_energy": "O 66%, Mg 18%"}, {"frequency_cm-1": 302, "symmetry": "B1 (∥ a)", "relative_intensity": 10, "raman_active": true, "kinetic_energy": "O 99%", "motion": "stretches Sn–O"}, {"frequency_cm-1": 331, "symmetry": "A1 (∥ c)", "relative_intensity": 1, "raman_active": true, "kinetic_energy": "O 81%"}, {"frequency_cm-1": 334, "symmetry": "B1 (∥ a)", "relative_intensity": 22, "raman_active": true, "kinetic_energy": "O 92%"}, {"frequency_cm-1": 336, "symmetry": "A2", "relative_intensity": null, "raman_active": true, "kinetic_energy": "O 93%"}, {"frequency_cm-1": 351, "symmetry": "B2 (∥ b)", "relative_intensity": 74, "raman_active": true, "kinetic_energy": "O 79%"}, {"frequency_cm-1": 368, "symmetry": "B2 (∥ b)", "relative_intensity": 53, "raman_active": true, "kinetic_energy": "O 87%"}, {"frequency_cm-1": 375, "symmetry": "A1 (∥ c)", "relative_intensity": 65, "raman_active": true, "kinetic_energy": "O 80%, Sn 19%", "motion": "stretches Sn–O"}, {"frequency_cm-1": 377, "symmetry": "B1 (∥ a)", "relative_intensity": 100, "raman_active": true, "kinetic_energy": "O 88%", "motion": "stretches Sn–O"}, {"frequency_cm-1": 379, "symmetry": "A2", "relative_intensity": null, "raman_active": true, "kinetic_energy": "O 88%", "motion": "stretches Sn–O"}, {"frequency_cm-1": 399, "symmetry": "A1 (∥ c)", "relative_intensity": 0, "raman_active": true, "kinetic_energy": "O 74%, Sn 22%"}, {"frequency_cm-1": 420, "symmetry": "B2 (∥ b)", "relative_intensity": 2, "raman_active": true, "kinetic_energy": "O 95%"}, {"frequency_cm-1": 441, "symmetry": "B2 (∥ b)", "relative_intensity": 10, "raman_active": true, "kinetic_energy": "O 88%"}, {"frequency_cm-1": 451, "symmetry": "A1 (∥ c)", "relative_intensity": 4, "raman_active": true, "kinetic_energy": "O 84%"}, {"frequency_cm-1": 478, "symmetry": "A1 (∥ c)", "relative_intensity": 12, "raman_active": true, "kinetic_energy": "O 94%"}, {"frequency_cm-1": 493, "symmetry": "A1 (∥ c)", "relative_intensity": 3, "raman_active": true, "kinetic_energy": "O 95%", "motion": "stretches Sn–O"}, {"frequency_cm-1": 493, "symmetry": "B2 (∥ b)", "relative_intensity": 22, "raman_active": true, "kinetic_energy": "O 85%", "motion": "stretches Sn–O"}, {"frequency_cm-1": 504, "symmetry": "A1 (∥ c)", "relative_intensity": 5, "raman_active": true, "kinetic_energy": "O 85%", "motion": "stretches Sn–O"}, {"frequency_cm-1": 508, "symmetry": "B2 (∥ b)", "relative_intensity": 19, "raman_active": true, "kinetic_energy": "O 95%"}, {"frequency_cm-1": 529, "symmetry": "B2 (∥ b)", "relative_intensity": 5, "raman_active": true, "kinetic_energy": "O 88%", "motion": "stretches Sn–O"}, {"frequency_cm-1": 570, "symmetry": "A1 (∥ c)", "relative_intensity": 28, "raman_active": true, "kinetic_energy": "O 72%, Mg 27%", "motion": "stretches Mg–O"}, {"frequency_cm-1": 576, "symmetry": "B1 (∥ a)", "relative_intensity": 27, "raman_active": true, "kinetic_energy": "O 67%, Mg 33%", "motion": "stretches Mg–O"}, {"frequency_cm-1": 576, "symmetry": "A2", "relative_intensity": null, "raman_active": true, "kinetic_energy": "O 67%, Mg 33%", "motion": "stretches Mg–O"}, {"frequency_cm-1": 586, "symmetry": "A1 (∥ c)", "relative_intensity": 5, "raman_active": true, "kinetic_energy": "O 86%", "motion": "stretches Sn–O"}, {"frequency_cm-1": 587, "symmetry": "B2 (∥ b)", "relative_intensity": 2, "raman_active": true, "kinetic_energy": "O 96%", "motion": "stretches Sn–O"}, {"frequency_cm-1": 635, "symmetry": "B2 (∥ b)", "relative_intensity": 0, "raman_active": true, "kinetic_energy": "O 59%, Mg 40%", "motion": "stretches Mg–O"}]}, "ground_state": {"method": "r²SCAN", "program": "dft", "energy_above_hull_meV_per_atom": 108, "magnetic_order": "none"}, "notes_on_the_results": {"notes": ["The Born charges, as means over directions and each element's atoms, are 2.47 for Sr, 1.96 for Mg, 3.77 for Sn and −2.13 for O. A line's dipole needn't follow from the mean Born charges, since their principal values run from 2.86 to 4.76 for Sn and from −2.71 to −1.61 for O."]}, "run_times": {"this_property": ["r²SCAN DFPT Γ-point phonons, permittivity and Born charges with their ground state (18 atoms, 80 k-points, further k-points of its own for the field's response): 90 s on 16 vCPUs (Intel Xeon)."]}}